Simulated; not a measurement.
{"formula": "Bi2Mo3O12", "space_group": "P2_1/c", "property": "dielectric response", "method": {"name": "r²SCAN perturbation theory, at 0 K", "program": "dft", "known_error": "In our tests of r²SCAN on salts of Pb or Bi, without spin–orbit coupling, the static permittivity was typically 17% from the measured one and up to 68% (12 crystals), and no electronic permittivity under 10 was compared with a measurement."}, "notes": ["The indices and the reflectance, at normal incidence, hold well below the gap and above the vibrations, and the polarisability is by Clausius and Mossotti's relation. A single permittivity is a mean over directions, and the single index and the reflectance follow from the mean electronic permittivity. The principal indices are listed lowest first, and the birefringence is their spread.", "Tensors have x along a and y in the plane of a and b, and a Born tensor is that of the atom at its site's listed position, with a row for each direction of the field. An element's sites are numbered in the structure's order.", "The listed frequencies are harmonic, at Γ and transverse, with each degenerate set given once. Stability away from Γ wasn't calculated.", "The remaining notes are on the crystal's structure and ground state.", "With spin–orbit coupling a gap in r²SCAN is usually too narrow, so it needn't be nearer the real one than the gap without."], "caution": "The crystal's structure or ground state is in some doubt; see the notes after the results.", "structure": {"cell": {"a": 7.709, "b": 11.463, "c": 11.951, "beta": 114.61}, "sites": [["Bi", "4e", 0.09, 0.1294, 0.4181], ["Bi", "4e", 0.2634, 0.6329, 0.7562], ["Mo", "4e", 0.0435, 0.6139, 0.4191], ["Mo", "4e", 0.2601, 0.1321, 0.8006], ["Mo", "4e", 0.4241, 0.6501, 0.1073], ["O", "4e", 0.0444, 0.2087, 0.8007], ["O", "4e", 0.0606, 0.0542, 0.2394], ["O", "4e", 0.1276, 0.2108, 0.0783], ["O", "4e", 0.1345, 0.5493, 0.5777], ["O", "4e", 0.1564, 0.0584, 0.6603], ["O", "4e", 0.2219, 0.6962, 0.1489], ["O", "4e", 0.2319, 0.7043, 0.4328], ["O", "4e", 0.2962, 0.5606, 0.9791], ["O", "4e", 0.3035, 0.0289, 0.9111], ["O", "4e", 0.3754, 0.2069, 0.4284], ["O", "4e", 0.4568, 0.0503, 0.2799], ["O", "4e", 0.4881, 0.185, 0.7973]], "relaxed_in": "r²SCAN", "starting_structure": "a calculated one from the Materials Project"}, "values": {"static_permittivity": 25.3, "electronic_permittivity": 5.06, "ionic_permittivity": 20.2, "refractive_index": 2.25, "principal_refractive_indices": [2.189, 2.216, 2.339], "birefringence": 0.151, "reflectance_below_the_gap": 0.148, "electronic_polarisability_Å3_per_formula_unit": 32.9, "static_permittivity_tensor": [[37.2, 0, 0.1], [0, 20.7, 0], [0.1, 0, 18.0]], "electronic_permittivity_tensor": [[5.47, 0, -0.03], [0, 4.79, 0], [-0.03, 0, 4.91]], "born_charges_e": [{"site": "Bi1", "mean": 5.47, "tensor": [[5.96, -0.4, -0.46], [-0.47, 5.13, 0.31], [-0.35, 0.28, 5.33]]}, {"site": "Bi2", "mean": 5.22, "tensor": [[5.65, -0.03, -0.53], [-0.27, 5.06, -0.27], [-0.06, -0.41, 4.95]]}, {"site": "Mo1", "mean": 5.26, "tensor": [[4.63, 0.24, -0.07], [-0.11, 5.0, 0.19], [-0.93, 0.23, 6.15]]}, {"site": "Mo2", "mean": 5.09, "tensor": [[6.31, 0.55, 0.33], [0.13, 4.46, 0.43], [0.07, 0.63, 4.51]]}, {"site": "Mo3", "mean": 5.98, "tensor": [[7.46, 0.22, 0.49], [-0.27, 5.27, 0.09], [0.67, 0.71, 5.21]]}, {"site": "O1", "mean": -2.61, "tensor": [[-4.23, 0.66, -0.29], [0.67, -2.42, -0.66], [0.23, -0.46, -1.19]]}, {"site": "O2", "mean": -2.65, "tensor": [[-1.2, 0.37, 0.34], [0.34, -2.11, 0.35], [0.43, 0.45, -4.65]]}, {"site": "O3", "mean": -1.79, "tensor": [[-1.83, -1.27, 0.32], [-1.37, -2.17, 0.38], [0.52, 0.55, -1.36]]}, {"site": "O4", "mean": -2.46, "tensor": [[-1.06, -0.57, 0.22], [-0.63, -1.97, 0.3], [0.19, 0.34, -4.35]]}, {"site": "O5", "mean": -2.09, "tensor": [[-1.08, -0.26, -0.26], [-0.36, -1.79, -1.31], [0.03, -0.96, -3.4]]}, {"site": "O6", "mean": -2.87, "tensor": [[-5.11, 0.52, 0.26], [0.76, -2.28, -0.95], [0.39, -0.59, -1.22]]}, {"site": "O7", "mean": -1.81, "tensor": [[-2.25, -1.42, -0.29], [-1.33, -1.92, -0.21], [0.08, -0.13, -1.27]]}, {"site": "O8", "mean": -2.44, "tensor": [[-1.36, -0.81, -0.46], [-0.74, -2.32, -1.27], [-0.41, -1.64, -3.62]]}, {"site": "O9", "mean": -1.32, "tensor": [[-0.92, -0.63, 0.4], [-0.59, -1.67, 1.0], [0.4, 0.97, -1.37]]}, {"site": "O10", "mean": -2.55, "tensor": [[-4.96, 0.62, 0.25], [0.61, -1.67, 0.43], [-0.32, 0.53, -1.04]]}, {"site": "O11", "mean": -1.83, "tensor": [[-1.15, -0.91, -0.55], [-0.78, -2.59, -1.32], [-0.68, -1.58, -1.76]]}, {"site": "O12", "mean": -2.6, "tensor": [[-4.87, -0.92, 0.3], [-0.7, -2.02, -0.64], [-0.26, -0.79, -0.91]]}], "infrared_active_frequencies_cm-1": [39, 49, 51, 60, 63, 66, 70, 72, 81, 85, 85, 90, 93, 96, 96, 102, 104, 115, 116, 127, 135, 142, 146, 150, 158, 159, 163, 172, 174, 176, 178, 185, 188, 193, 193, 199, 208, 214, 217, 235, 240, 258, 262, 274, 282, 284, 298, 305, 308, 311, 320, 321, 323, 334, 341, 348, 354, 361, 361, 369, 380, 383, 387, 389, 390, 396, 402, 405, 411, 411, 437, 445, 458, 489, 492, 544, 554, 644, 644, 655, 657, 706, 712, 717, 719, 724, 751, 816, 832, 837, 846, 858, 861, 907, 908, 938, 949, 973, 978], "permittivity_that_each_adds": [0.23, 0.02, 0.86, 0.19, 0.16, 0.04, 0.31, 0.42, 0.95, 0.86, 0.28, 0.14, 3.78, 0.48, 1.55, 0.93, 0.06, 0.19, 0.69, 0.03, 0.83, 0.16, 0.0, 0.99, 1.11, 0.03, 0.04, 0.08, 0.06, 0.01, 0.14, 0.04, 0.05, 0.05, 0.13, 0.03, 0.01, 0.0, 0.0, 0.04, 0.0, 0.01, 0.0, 0.07, 0.0, 0.03, 0.23, 0.03, 0.01, 0.26, 0.0, 0.03, 0.12, 0.0, 0.12, 0.0, 0.01, 0.07, 0.05, 0.02, 0.03, 0.0, 0.01, 0.01, 0.01, 0.06, 0.01, 0.04, 0.02, 0.25, 0.04, 0.47, 0.02, 0.0, 0.02, 0.81, 0.05, 0.01, 0.52, 0.12, 0.02, 0.15, 0.08, 0.01, 0.02, 0.02, 0.05, 0.09, 0.0, 0.09, 0.01, 0.01, 0.04, 0.01, 0.06, 0.01, 0.01, 0.01, 0.0], "other_optical_frequencies_cm-1": [38, 41, 50, 50, 54, 59, 60, 71, 74, 75, 77, 78, 86, 86, 89, 96, 103, 104, 106, 113, 120, 132, 138, 140, 140, 148, 149, 157, 161, 162, 169, 172, 177, 186, 187, 191, 196, 197, 199, 202, 212, 223, 234, 236, 261, 263, 281, 282, 289, 295, 302, 310, 315, 321, 325, 331, 343, 347, 358, 360, 368, 369, 370, 373, 378, 382, 389, 390, 396, 403, 410, 412, 452, 458, 489, 490, 503, 504, 551, 557, 652, 654, 668, 672, 676, 685, 699, 731, 738, 748, 809, 809, 837, 859, 865, 881, 913, 925, 935, 944, 982, 983], "highest_polar_longitudinal_frequency_cm-1": 981}, "measured": ["Measured: static permittivity 19 (ceramic, at microwave frequency)."], "ground_state": {"method": "r²SCAN", "program": "dft", "energy_above_hull_meV_per_atom": 0, "magnetic_order": "none"}, "notes_on_the_results": {"notes": ["Of the 20.2 that the ions add to the mean permittivity, 3.78 comes from the vibration at 93 cm⁻¹ (kinetic energy 35% Bi, 34% Mo and 31% O). The lowest vibration that adds 0.1 or more is at 39 cm⁻¹ (58% Bi, 24% Mo and 18% O), and adds 0.23. The polar vibrations' mean frequency, weighted by what each adds and taken over inverse squares, is 99 cm⁻¹.", "The lowest optical vibration's kinetic energy is 66% Bi, 20% Mo and 15% O, and the highest one's 87% O and 13% Mo.", "The structure's symmetry forbids piezoelectricity.", "The remaining notes are on the crystal's structure and ground state.", "The ground state's band edges weren't searched for again with spin–orbit coupling, so its gap with that may be too wide.", "Without spin–orbit coupling, a wide gap in r²SCAN of an oxide of Bi is typically within about 10% of the measured edge of absorption."]}, "run_times": {"this_property": ["r²SCAN DFPT Γ-point phonons, permittivity and Born charges with their ground state (68 atoms, 20 k-points, further k-points of its own for the field's response): 13 min on 16 vCPUs (AMD EPYC)."]}}